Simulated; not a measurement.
{"formula": "BiTiSbO6", "space_group": "P312", "property": "orbital make-up of the electronic states", "method": {"name": "r²SCAN, with Löwdin's projections of the states", "program": "our DFT code", "known_error": "In our tests on 61 crystals, our DFT code and VASP agreed within 0.05 eV on a centre and 1 point on a share nine times in ten, but another choice of orbitals often changes a share by 10 to 60% of itself, and typically moves a centre by 0.1 eV, or by 0.3 for an early metal's d and 0.7 for a metal's p."}, "notes": ["Our DFT code projects the states on free atoms' orbitals, made orthogonal by Löwdin's method, and our own script averages over energy, so counts and shares are approximate.", "A shell's centre is the mean energy of the middle 80% of its filled states, over all its element's atoms, and its marks are the means around their 10% and 90% points. Its count includes its share of the bonds, so a formally empty shell has one too.", "What a shell has below the lowest energy that is counted, as in the 2s bands of N, O and F, is left out, so its count can be short.", "Energies are from the valence-band top, and states are counted down to −12 eV, or −17 for Bi 6s and Sb 5s. A shell may have gaps between its marks, so its centre is a mean and needn't be a level. Weight in a distant band can pull a mark far out, and the centre too.", "The shares of the highest filled and the lowest empty state are means over any states that are degenerate with them. Those within 0.3 eV can differ, since a flatter band nearby can outweigh that state.", "The rest of the states lies in shells that aren't named, such as most elements' outer s, or in no orbital, as between the atoms. Most metals' empty p shells aren't projected on, so their neighbours' counts and shares take in part of that weight.", "These states are calculated without spin–orbit coupling, which would split Bi 6p and Sb 5p.", "The remaining notes are on the crystal's structure and ground state.", "With spin–orbit coupling a gap in r²SCAN is usually too narrow, so it needn't be nearer the real one than the gap without."], "structure": {"cell": {"a": 5.231, "c": 4.961}, "sites": [["Bi", "1a", 0, 0, 0], ["Ti", "1d", "1/3", "2/3", 0.5], ["Sb", "1f", "2/3", "1/3", 0.5], ["O", "6l", 0.0022, 0.3715, 0.2825]], "relaxed_in": "r²SCAN", "starting_structure": "a calculated one, made by putting other elements into a structure from the Materials Project or the Crystallography Open Database and relaxing it with the learned potential PET-OMat"}, "values": {"filled_shells": {"Bi 6s": {"electrons_per_atom": 1.8, "centre_eV": -8.46, "lower_mark_eV": -10.2, "upper_mark_eV": -0.9}, "Bi 6p": {"electrons_per_atom": 1.2, "centre_eV": -4.35, "lower_mark_eV": -6.1, "upper_mark_eV": -2.6}, "Ti 3d": {"electrons_per_atom": 1.9, "centre_eV": -3.79, "lower_mark_eV": -5.8, "upper_mark_eV": -2.0}, "Sb 5s": {"electrons_per_atom": 0.7, "centre_eV": -8.29, "lower_mark_eV": -9.5, "upper_mark_eV": -6.7}, "Sb 5p": {"electrons_per_atom": 1.0, "centre_eV": -5.25, "lower_mark_eV": -5.9, "upper_mark_eV": -3.3}, "O 2p": {"electrons_per_atom": 5.0, "centre_eV": -3.11, "lower_mark_eV": -6.0, "upper_mark_eV": -1.4}}, "shares_within_0.3_eV_of_the_valence_band_top_percent": {"O 2p": 78, "Bi 6s": 17, "Ti 3d": 1, "Sb 5p": 1, "Bi 6p": 1, "the rest": 3}, "shares_within_0.3_eV_of_the_conduction_band_bottom_percent": {"Ti 3d": 70, "O 2p": 10, "Sb 5s": 10, "Bi 6p": 5, "the rest": 5}, "shares_of_the_highest_filled_state_percent": {"O 2p": 79, "Bi 6s": 17, "Sb 5p": 1, "the rest": 3}, "shares_of_the_lowest_empty_state_percent": {"Ti 3d": 61, "Sb 5s": 13, "Bi 6p": 10, "O 2p": 6, "the rest": 10}}, "ground_state": {"method": "r²SCAN", "program": "our DFT code", "energy_above_hull_meV_per_atom": 27, "magnetic_order": "none"}, "notes_on_the_results": {"notes": ["The remaining notes are on the crystal's structure and ground state.", "Without spin–orbit coupling, a wide gap in r²SCAN of an oxide of Bi is typically within about 10% of the measured edge of absorption."]}, "run_times": {"this_property": ["Our DFT code, r²SCAN single point with density of states (9 atoms, 180 k-points, 1,584-point k-mesh for the density of states): 14 s on 16 vCPUs (AMD EPYC)."]}}